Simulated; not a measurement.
{"series": "Core levels of the products of the adsorption of the hydrogen halides on bare Cu(100)", "what_changes": "the halogen", "about": "These values are gathered from the members' own records, and the series may have further members that aren't given here. A pair of members is compared in the methods that have both. The methods disagree on it if two put it in opposite orders, each by more than any stated margin, and it's otherwise too close to tell if one is within that margin. Signs are counted likewise. A percentage is null where the mean size is within the margin. Agreement between methods doesn't show that they're right.", "quantities": [{"quantity": "shift of the named atom's line from the free molecule's, in eV", "methods_and_checks": ["Plane-wave PAW DFT in VASP 6.6.1, as the difference of total energies with and without a core hole, corrected on a surface for the hole's periodic images. Each functional takes the same structure, which r²SCAN+rVV10 in our DFT code relaxed, mostly from a learned potential's proposal. Each element's binding energies are tied to one measured line, so the functionals' agreement on their size shows little, and it's their changes between members that test them. The runs have a frozen core, and on our test molecules r²SCAN's 2p shifts of Al, Si, P and S were on average 6 to 7% larger than all-electron PySCF's, by up to 0.6 eV, and some metals' were off by as large a share or more. A small shift whose initial- and final-state parts nearly cancel can be off by a larger one. A member with unlike atoms of an element gives the sort that its note names. Unless the quantity names an element, that atom can be of another element from one member to the next, as the one that binds comes first. Outside metals each face has its own zero, its vacuum level, so a change of binding energy between faces includes that of their potentials, and spectra wouldn't show it as it stands. Members can differ in their site and coverage, and their own records have the known errors."], "members": [{"member": "HCl", "note": "2p3/2 of Cl, bonded to 4 Cu of the surface; counted from free HCl's Cl bonded to H", "r²SCAN": -4.12, "RPBE": -4.28, "PBEsol": -3.97}, {"member": "HBr", "note": "3d5/2 of Br, bonded to 4 Cu of the surface; counted from free HBr's Br bonded to H", "r²SCAN": -3.64, "RPBE": -3.77, "PBEsol": -3.5}], "agreement": {"margin": 0.1, "all methods": {"on_each_member's_sign": {"agree": 2, "disagree": 0}, "on_each_pair's_order": {"agree": 1, "disagree": 0}}, "RPBE against r²SCAN": {"on_each_member's_sign": {"agree": 2, "disagree": 0}, "on_each_pair's_order": {"agree": 1, "disagree": 0}, "mean_difference": -0.145, "mean_absolute_difference_as_percent_of_the_mean_size": 3.7, "mean_absolute_difference_in_changes_between_members_as_percent_of_their_mean_size": 6.3}, "PBEsol against r²SCAN": {"on_each_member's_sign": {"agree": 2, "disagree": 0}, "on_each_pair's_order": {"agree": 1, "disagree": 0}, "mean_difference": 0.145, "mean_absolute_difference_as_percent_of_the_mean_size": 3.7, "mean_absolute_difference_in_changes_between_members_as_percent_of_their_mean_size": 2.1}}}, {"quantity": "shift from the substrate's own line, of a surface atom that the species has changed, in eV", "methods_and_checks": ["Plane-wave PAW DFT in VASP 6.6.1, as the difference of total energies with and without a core hole, corrected on a surface for the hole's periodic images. Each functional takes the same structure, which r²SCAN+rVV10 in our DFT code relaxed, mostly from a learned potential's proposal. Each element's binding energies are tied to one measured line, so the functionals' agreement on their size shows little, and it's their changes between members that test them. The runs have a frozen core, and on our test molecules r²SCAN's 2p shifts of Al, Si, P and S were on average 6 to 7% larger than all-electron PySCF's, by up to 0.6 eV, and some metals' were off by as large a share or more. A small shift whose initial- and final-state parts nearly cancel can be off by a larger one. A member with unlike atoms of an element gives the sort that its note names. Unless the quantity names an element, that atom can be of another element from one member to the next, as the one that binds comes first. Outside metals each face has its own zero, its vacuum level, so a change of binding energy between faces includes that of their potentials, and spectra wouldn't show it as it stands. Members can differ in their site and coverage, and their own records have the known errors."], "members": [{"member": "HCl", "note": "2p3/2 of surface Cu bonded to H and 8 Cu, and to Cl of the species", "r²SCAN": -0.12, "RPBE": -0.13, "PBEsol": -0.12}, {"member": "HBr", "note": "2p3/2 of surface Cu bonded to H and 8 Cu, and to Br of the species", "r²SCAN": -0.09, "RPBE": -0.1, "PBEsol": -0.09}], "agreement": {"margin": 0.1, "all methods": {"on_each_member's_sign": {"agree": 1, "disagree": 0, "too_close_to_tell": 1}, "on_each_pair's_order": {"agree": 0, "disagree": 0, "too_close_to_tell": 1}}, "RPBE against r²SCAN": {"on_each_member's_sign": {"agree": 1, "disagree": 0, "too_close_to_tell": 1}, "on_each_pair's_order": {"agree": 0, "disagree": 0, "too_close_to_tell": 1}, "mean_difference": -0.01, "mean_absolute_difference_as_percent_of_the_mean_size": 9.5, "mean_absolute_difference_in_changes_between_members_as_percent_of_their_mean_size": null}, "PBEsol against r²SCAN": {"on_each_member's_sign": {"agree": 1, "disagree": 0, "too_close_to_tell": 1}, "on_each_pair's_order": {"agree": 0, "disagree": 0, "too_close_to_tell": 1}, "mean_difference": 0.0, "mean_absolute_difference_as_percent_of_the_mean_size": 0.0, "mean_absolute_difference_in_changes_between_members_as_percent_of_their_mean_size": null}}}]}